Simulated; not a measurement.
{"formula": "Rb2Zn(SeO4)2·6H2O", "space_group": "P2_1/c", "property": "effective masses", "method": {"name": "r²SCAN without spin–orbit coupling or phonons, as the bare bands' conductivity masses, averaged over each edge's carriers at 300 K", "program": "The DFT code and BoltzTraP2 26.3.1", "known_error": "We have no test on bands as narrow as its holes', whose masses depend strongly on the functional, and whose real carriers often hop as small polarons, while in our tests the electrons' masses of 12 semiconductors were 8% off HSE06's."}, "notes": ["A carrier's mass is the harmonic mean over directions.", "The distance to the next band is the least at one k-point, among the states within 0.1 eV of the edge.", "A density-of-states mass gives the effective density of states at 300 K, and can lie under the conductivity mass where a band isn't parabolic.", "Coordinates of k are in the reciprocal axes of the conventional cell.", "The remaining notes are on the crystal's structure and ground state.", "The gap in r²SCAN is typically 20 to 30% too narrow, by our tests."], "values": {"electron_mass_mₑ": 0.59, "electron_masses_by_direction_mₑ": {"at 20° from [10−1]": 0.58, "at 2° from [101]": 0.59, "along b": 0.61}, "electron_density_of_states_mass_mₑ": 0.58, "effective_density_of_conduction_states_at_300_K_per_cm3": 1.1e+19, "conduction_bottom_at": "Γ", "distance_to_the_next_conduction_band_eV": 0.6, "hole_mass_mₑ": 7.5, "hole_masses_by_direction_mₑ": {"at 13° from [10−1]": 4.4, "at 9° from [101]": 6.9, "along b": 36}, "hole_density_of_states_mass_mₑ": 6.3, "effective_density_of_valence_states_at_300_K_per_cm3": 3.9e+20, "valence_top_at": "zone-boundary point k = (0.5, 0, 0)", "distance_to_the_next_valence_band_eV": 0.0}, "structure": {"cell": {"a": 6.368, "b": 12.566, "c": 9.297, "beta": 105.01}, "sites": [["Rb", "4e", 0.344, 0.1554, 0.6349], ["Zn", "2a", 0, 0, 0], ["H", "4e", -0.0026, 0.184, 0.8531], ["H", "4e", 0.0721, 0.5949, 0.7684], ["H", "4e", 0.0948, 0.1257, 0.2424], ["H", "4e", 0.3151, 0.0895, 0.2075], ["H", "4e", 0.334, 0.5561, 0.4029], ["H", "4e", 0.3231, 0.6385, 0.5266], ["Se", "4e", 0.2691, 0.6369, 0.0946], ["O", "4e", 0.0264, 0.1099, 0.8303], ["O", "4e", 0.0368, 0.6793, 0.1227], ["O", "4e", 0.1646, 0.112, 0.1619], ["O", "4e", 0.2268, 0.565, 0.9423], ["O", "4e", 0.2926, 0.5636, 0.4972], ["O", "4e", 0.4008, 0.5626, 0.2357], ["O", "4e", 0.4243, 0.7399, 0.0831]], "relaxed_in": "r²SCAN", "starting_structure": "a measured one from the Crystallography Open Database"}, "ground_state": {"method": "r²SCAN", "program": "dft", "energy_above_hull_meV_per_atom": 0, "magnetic_order": "none"}, "run_times": {"this_property": ["r²SCAN single point with band energies, 6 runs (62 atoms, 12 k-points): from 21 s (bands at 32 k-points) to 5.9 min (bands at 320 k-points) on 16 vCPUs, summing to 11 min.", "BoltzTraP2, band interpolation and Boltzmann transport (62 atoms, 16 bands, 438 irreducible k-points): 14 s on 4 vCPUs (Intel Xeon).", "Together these used 2.8 vCPU-hours."]}}